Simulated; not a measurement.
{"formula": "Cu3Zn2", "space_group": "C2/m", "property": "optical response and colour of a metal", "method": {"name": "r²SCAN", "program": "dft", "known_error": "In our tests on 21 metals, its reflectance near 633 nm missed the measured one by 4 percentage points in the median, but by 19 to 28 in copper, TiN and AuAl₂, and in an earlier test by 38 in VN."}, "notes": ["The spectrum is that of independent particles, without local fields or spin–orbit coupling. The free electrons' damping isn't calculated, but taken as 0.1 eV. The transitions between bands are smeared by 0.1 eV, and their lifetimes, which would smooth peaks and dips, are left out.", "A reflectance is a flat surface's at normal incidence, and the colour is that of its mirror reflection in daylight. They and ε are means over polarisations. The film is free-standing and has that mean ε, and the sunlight is AM1.5G. The sphere is far smaller than the wavelength, and a value for a range is a mean over photon energy. The dip is the lowest clear local minimum from 390 to 750 nm, and its place is only rough.", "r²SCAN puts the filled d bands of Cu too high, so any transitions from them begin too low, in a true metal by some tenths of an eV.", "The lowest plasmon is taken as the first energy at which ε₁ rises through zero with an ε₂ under 2, or under 5 if that zero is sharp. The strongest peak of energy loss can lie far higher. Over 8 eV ε₁ often grazes zero, so the plasmon can be many eV wide, and another zero could have counted. Its energy hasn't been tested against measurement."], "structure": {"cell": {"a": 7.982, "b": 3.676, "c": 5.64, "beta": 132.31}, "sites": [["Cu", "2a", 0, 0, 0], ["Cu", "4i", 0.2018, 0, 0.6021], ["Zn", "4i", 0.4055, 0, 0.2034]], "relaxed_in": "r²SCAN", "starting_structure": "a calculated one from the Alexandria database"}, "values": {"unscreened_plasma_energy_of_free_electrons_eV": 9.31, "least_unscreened_plasma_energy_over_polarisations_eV": 8.69, "polarisation_of_plasmon_and_onset": "in the direction in which the crystal conducts best", "lowest_plasmon_eV": 11.41, "interband_onset_eV": null, "reflectance_percent": {"450 nm": 46, "550 nm": 84, "633 nm": 94, "650 nm": 95}, "permittivity_at_633_nm": {"ε1": -17, "ε2": 2.2}, "dip_in_reflectance": {"wavelength_nm": 490, "reflectance_percent": 40}, "interband_ε2": {"0.5 eV": 25, "0.75 eV": 33, "1 eV": 13, "1.25 eV": 4.9, "1.5 eV": 2.5, "2 eV": 1.0, "3 eV": 11, "5 eV": 5.4}, "plasmonic_quality_−ε1/ε2_at_633_nm": 7.6, "colour_CIELAB": {"L*": 91, "a*": 7, "b*": 31, "C*": 31}, "sunlight_absorbed_by_an_opaque_piece_percent": 16, "daylight_through_a_10_nm_film_percent": 59, "width_of_hyperbolic_range_eV": 0.0, "absorption_of_a_small_sphere_in_water_um2_per_um3": {"400 to 700 nm": 25, "700 to 1350 nm": 0.59}, "mean_interband_ε2_from_800_to_2500_nm": 16}, "ground_state": {"method": "r²SCAN", "program": "dft", "energy_above_hull_meV_per_atom": 8, "magnetic_order": "none"}, "notes_on_the_results": {"notes": ["The free electrons' plasma energy is 9.31 eV (9.8 at 24° from c, 9.4 along b and 8.7 at 66° from a). The plasmon is given for light polarised in the direction in which the crystal conducts best. With the transitions between bands, the lowest plasmon lies at 11.41 eV, where that polarisation's ε₁ rises through zero and ε₂, with the free electrons' part, is 1.6.", "Up to 8 eV, the mean ε₂ of the transitions between bands has a local peak of 11 at 3.0 eV. For light polarised in the direction in which the crystal conducts best, the ε₂ of the transitions between bands is already over 1 at 0.3 eV, the lowest energy that is looked at, so no onset is given. But it falls under 1 higher up. Counting only energies below 5 eV, it stays there longest from 1.57 eV, and that stretch ends at 2.25 eV. A clear window, in which it stays under 1 just above the plasmon, is looked for only where the plasmon lies under 5 eV.", "At 633 nm, depending on the polarisation, the reflectance runs from 93 to 95%, a contrast of 2 points.", "Between 0.5 and 5 eV, a small sphere of it in water absorbs with its most prominent peak at 2.38 eV, where its cross-section for each volume is 73 μm² per μm³ and ε is −4.5 + 2.5i for the polarisation that absorbs most. By 5 eV that cross-section has risen further, to 97. The sphere's plasmon needs ε₁ near −3.5 and a small ε₂."]}, "run_times": {"this_property": ["r²SCAN single point with independent-particle optics (5 atoms, 1,008 k-points, 504-point k-mesh for the optics, 63 bands, k·p interpolation between the k-points): 1.9 min on 4 vCPUs (AMD EPYC)."]}}